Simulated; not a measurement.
{"formula": "ZnSiP2", "space_group": "I-42d", "property": "point defect", "of": {"defect": "Al on Zn's site"}, "method": {"name": "r²SCAN supercell at one k-point, searched from several starting structures in PBEsol, corrected for its size, and set against HSE06's band edges", "program": "VASP 6.6.1, with our DFT code for the band edges and the permittivity, and pydefect 0.10.1 for the correction", "known_error": "Twenty donors' levels were 0.15 eV from measured ones on average, but the seven deeper than 0.1 eV were 0.4 off and the worst 1.4; formation energies were 0.5 eV off for Schottky and Frenkel pairs, nearly all in halides, and a like calculation of neutral oxygen vacancies was 0.8 eV off."}, "notes": ["Charges from +1 to −1 were calculated, in a supercell of 48 atoms whose images lie 10.0 Å apart. There, at one mean-value k-point, away from Γ, VASP relaxed eight defect structures with PBEsol, and then, with r²SCAN, the best at each charge that the defect held. A relaxation stops, often at its first step in the second functional, once it is predicted to gain under 4 meV more in the first or 8 meV in the second, and that gain is counted. One that runs out of steps may have up to 50 meV left. The size correction (after Kumagai and Oba) uses a static permittivity of 11.2 to 11.3 by axis.", "Only the nearest neighbours are listed, so longer bonds may be left out.", "The remaining notes are on the crystal's structure and ground state.", "The gap in r²SCAN is typically 20 to 30% too narrow, by our tests."], "caution": "Some of these results are doubtful; see the notes after them.", "structure": {"cell": {"a": 5.378, "c": 10.466}, "sites": [["Zn", "4a", 0, 0, 0], ["Si", "4b", 0, 0, 0.5], ["P", "8d", 0.2668, 0.25, 0.125]], "relaxed_in": "r²SCAN", "starting_structure": "a calculated one from the Open Quantum Materials Database"}, "values": {"host_band_gap_eV": 1.99, "stable_charges": [1, 0], "transition_levels": [{"charges": "+1/0", "above_valence_band_eV": 1.95, "below_conduction_band_eV": 0.04, "kind": "shallow donor"}], "formation_energy_with_fermi_level_at_valence_band_top_eV": {"+1": -0.97, "0": 0.98}, "formation_energy_with_fermi_level_in_mid_gap_eV": 0.02, "growth_for_these_energies": {"favours_the_defect": "most", "chemical_potentials_from_elements_at_0_K_eV": {"Al": -1.38, "Zn": -1.14}, "in_equilibrium_with": ["solid AlP from the Materials Project", "solid SiP from the Materials Project"]}}, "measured": ["Measured on ZnSiP2 (I-42d): defect level below the conduction band 0.041 eV (for Al, donor, conductivity and Hall effect)."], "ground_state": {"method": "r²SCAN", "program": "our DFT code", "energy_above_hull_meV_per_atom": 0, "magnetic_order": "none"}, "notes_on_the_results": {"notes": ["Aligned by the mean electrostatic potential, HSE06's valence-band top lies 0.33 eV below r²SCAN's, and its conduction-band bottom 0.10 eV above r²SCAN's, whose gap is 1.57 eV with the supercell's settings. Unless it is said below, a deep level stays put while those edges move, so its depth changes by that edge's shift.", "The level (+1/0) is shallow: no deeper state of its electron was found by a search that began in PBEsol, and a hydrogen-like model with a calculated band mass of 0.36 free-electron masses binds it by roughly 0.039 eV.", "At a charge of +1, it has 4 P at 2.37 Å, where Zn had 4 P at 2.36 Å.", "At a charge of −1 the extra electrons spread widely from each of the search's usual starting structures that settled in PBEsol, whose conduction band lies too low. So four distorted starting structures were relaxed again at a k-point where that band lies 0.20 eV higher. None gave a settled structure with those electrons localised in the gap. A DX centre isn't ruled out.", "With the Fermi level less than 0.97 eV above the valence-band top its energy is below zero, so it would form until it had pushed the Fermi level back."]}, "run_times": {"this_property": ["Our DFT code, r²SCAN single point (8 atoms, 75 k-points): 4 s on 4 vCPUs (AMD EPYC).", "Our DFT code, HSE06 single point with band energies (8 atoms, 75 k-points, bands at 2 k-points): 25 s on 16 vCPUs (AMD EPYC).", "Our DFT code, r²SCAN single point with band energies (8 atoms, 147 k-points, bands at 4 k-points): 4 s on 4 vCPUs (AMD EPYC).", "Our DFT code, r²SCAN DFPT Γ-point phonons, permittivity and Born charges with their ground state (8 atoms, 5×5×5 k-mesh, further k-points of its own for the field's response): 18 s on 16 vCPUs (AMD EPYC).", "pydefect, finite-size charge corrections, 7 runs: 2 to 3 s each on 4 vCPUs (AMD EPYC), summing to 15 s.", "Its runs, timed or not, include those on the perfect crystal, and any on an element, but not those behind its hull of competing phases."]}}